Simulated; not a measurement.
{"formula": "HgCrPuO6", "space_group": "C2/c", "property": "Bader charges", "method": {"name": "r²SCAN+U (U = 1 eV on Cr and 1 eV on Pu), with Bader's analysis of the density", "program": "our DFT code", "known_error": "In our tests on over 100 crystals, our DFT code's and VASP's mean charges of an element differed by 0.01 e in the median, and by about 0.3 e at most, in perchlorates, where our DFT code's match a calculation with all the electrons."}, "notes": ["Sites are numbered by element in the order of the structure's list, and are given only where an element's atoms differ by 0.05 e or more.", "A Bader charge is not an oxidation state: in a salt it's usually smaller, and in an alloy it also counts how the atoms share the space.", "Our own script averages the atoms' charges, and gives any maximum of the density on a bond between two like atoms of a non-metal or metalloid to those atoms.", "The values leave out spin–orbit coupling.", "The remaining notes are on the crystal's structure and ground state.", "In our tests on oxides, the gap in r²SCAN with a U missed measured ones by 0.5 eV on average, and was about as often too wide as too narrow.", "r²SCAN+U can choose the wrong magnetic order, or give one to a crystal that really has none."], "caution": "The crystal's structure or ground state is in some doubt; see the notes after the results.", "structure": {"cell": {"a": 5.448, "b": 8.995, "c": 10.227, "beta": 93.2}, "sites": [["Hg", "4a", 0, 0, 0], ["Cr", "4e", 0, 0.2825, 0.25], ["Pu", "4e", 0, 0.6198, 0.25], ["O", "8f", 0.1177, 0.4548, 0.1487], ["O", "8f", 0.152, 0.1408, 0.137], ["O", "8f", 0.1745, 0.2309, 0.6524]], "relaxed_in": "r²SCAN+U (U = 1 eV on Cr and 1 eV on Pu)", "starting_structure": "a calculated one from the Alexandria database"}, "values": {"mean_charges_e": {"Hg": 1.18, "Cr": 1.91, "Pu": 2.73, "O": -0.97}, "charges_of_unlike_sites_e": {"O1": -0.94, "O2": -1.04, "O3": -0.94}, "mean_basin_volumes_Å3": {"Hg": 20.2, "Cr": 7.7, "Pu": 13.5, "O": 14.0}}, "ground_state": {"method": "r²SCAN+U", "program": "our DFT code", "energy_above_hull_meV_per_atom": 200, "magnetic_order": "ferromagnetic"}, "notes_on_the_results": {"notes": ["The remaining notes are on the crystal's structure and ground state.", "The crystal's relaxation began in space group P-31c with 18 atoms in the primitive cell, and didn't keep that symmetry.", "The ground state's moments on plutonium are the spins alone, without the orbital moments that spin–orbit coupling brings. The real moments on plutonium, and their order, may be quite different, or they may vanish."]}, "run_times": {"this_property": ["Our DFT code, r²SCAN+U single point with Bader charges (36 atoms, 96 k-points, spin-polarised): 6.2 min on 16 vCPUs (Intel Xeon)."]}}